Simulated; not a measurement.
{"formula": "Ba3Ir2O9", "space_group": "R-3c", "property": "lattice thermal conductivity", "of": {"temperature_K": 300}, "method": {"name": "the phonons' Boltzmann equation with three-phonon, four-phonon and isotope scattering but none by spins, and wave-like tunnelling between branches, on forces from r²SCAN", "program": "The DFT code, phono3py 4.13 and FourPhonon 1.3, with our own scripts for the force constants", "known_error": "In our test of r²SCAN near 300 K on 44 crystals that are bonded in three dimensions, it lay typically 13% above single crystals' measured values and 50% above polycrystals', and one in ten was off by a factor of 2. None of those was a metal or a magnet, or held hydrogen."}, "notes": ["The crystal is taken as perfectly ordered, and any mixing of its elements on one kind of site, as in a solid solution, would usually lower the conductivity, and greatly if their masses differ widely.", "The conductivity is a mean over directions, for the perfect lattice as it is at 0 K, whether or not that survives to this temperature.", "The force constants were fitted to the forces in 50 randomly displaced supercells, with Born charges found by perturbation theory with PBEsol+U, on the crystal as relaxed in that, with a U of 2.5 eV on Ir.", "The forces are those of the antiferromagnetic state that was calculated, at 0 K. Heat that the spins carry is left out, and so is their scattering of phonons. That scattering would lower the lattice's part, above all where the spins are disordered. In our test at 300 K, MnF₂, MnO and MnTe, and NiO and Fe₂O₃ with a U, came out at 0.7 to 1.4 times their measured conductivities, but Cr₂O₃ at 3.4 times.", "The strongest bonds set the cubic forces' share, which says little of a loosely held atom.", "The carriers' medians are weighted by the heat that each mode carries, and that of the free path needn't be the product of the other two. These medians follow whichever modes still carry the heat, so more scattering can raise them.", "Branches are counted from the lowest at each wavevector.", "The phonons' mesh has 225 wavevectors, and a listed mode's share of the heat is that of all its equivalent wavevectors together. The modes nearest Γ also stand for the longer waves that the mesh misses, so their shares, and those of the lowest frequencies, depend on the mesh.", "Tunnelling between branches is in the conductivity, and is left out of the shares of the heat and of the medians.", "The grains' walls are taken to scatter every phonon. The values by axis within one grain have the bulk crystal's tunnelling.", "An element's sites are numbered in the order in which the structure lists them.", "The heat capacity and the diffusivity too are the vibrations' alone.", "Wavevectors q are in the reciprocal axes of the conventional cell.", "The values leave out spin–orbit coupling.", "The remaining notes are on the crystal's structure and ground state.", "With spin–orbit coupling a gap in r²SCAN is usually too narrow, so it needn't be nearer the real one than the gap without.", "The magnetic orders were compared without spin–orbit coupling, which is strong on Ir, and can change which is lowest.", "r²SCAN can choose the wrong magnetic order, or give one to a crystal that really has none."], "caution": "The crystal's structure or ground state is in some doubt; see the notes after the results.", "structure": {"cell": {"a": 10.042, "c": 14.025}, "sites": [["Ba", "18e", 0.3361, 0, 0.25], ["Ir", "12c", 0, 0, 0.1498], ["O", "18e", 0.852, 0, 0.25], ["O", "36f", 0.0013, 0.1635, 0.4127]], "relaxed_in": "r²SCAN", "starting_structure": "a calculated one from the Alexandria database"}, "values": {"conductivity_W_per_m_K": 2.0, "conductivity_by_axis_W_per_m_K": {"a": 2.1, "b": 2.1, "c": 1.9}, "isotopically_pure_conductivity_W_per_m_K": 2.0, "conductivity_in_100_nm_grains_W_per_m_K": 1.6, "conductivity_by_axis_within_one_100_nm_grain_W_per_m_K": {"a": 1.6, "b": 1.6, "c": 1.7}, "frequency_below_which_heat_is_carried_in_100_nm_grains_cm-1": {"50%": 53, "90%": 152}, "percent_of_heat_by_the_lowest_three_branches_in_100_nm_grains": 53, "lattice_thermal_diffusivity_mm2_per_s": 0.88, "isochoric_heat_capacity_MJ_per_m3_K": 2.29, "heat_carriers": {"median_free_path_nm": 13, "median_speed_km_per_s": 2.0, "median_lifetime_ps": 6.3, "percent_of_heat_capacity_that_carries_half_the_heat": 1.2}, "frequency_below_which_heat_is_carried_cm-1": {"50%": 45, "90%": 141}, "percent_of_heat_by_frequency_cm-1": {"0 to 50": 57, "50 to 100": 26, "100 to 150": 9, "150 to 200": 2, "200 to 250": 1, "250 to 300": 1, "over 300": 5}, "percent_of_heat_by_branch": {"1": 14, "2": 24, "3": 23, "4": 4, "5": 1, "6": 1, "7 to 84": 33}, "modes_that_carry_the_most_heat": [{"branch": 3, "at": "q = (1/5, 0, 0)", "equivalent_wavevectors": 6, "frequency_cm-1": 34, "speed_km_per_s": 4.3, "lifetime_ps": 24, "percent_of_heat": 12.0}, {"branch": 2, "at": "q = (1/5, 0, 0)", "equivalent_wavevectors": 6, "frequency_cm-1": 19, "speed_km_per_s": 2.5, "lifetime_ps": 43, "percent_of_heat": 6.7}, {"branch": 3, "at": "q = (0, 1/5, 1/3)", "equivalent_wavevectors": 6, "frequency_cm-1": 41, "speed_km_per_s": 3.5, "lifetime_ps": 8.6, "percent_of_heat": 2.5}, {"branch": 2, "at": "q = (1/5, 0, 1/3)", "equivalent_wavevectors": 6, "frequency_cm-1": 26, "speed_km_per_s": 2.2, "lifetime_ps": 18, "percent_of_heat": 2.1}, {"branch": 2, "at": "q = (0, 1/5, 1/3)", "equivalent_wavevectors": 6, "frequency_cm-1": 26, "speed_km_per_s": 2.2, "lifetime_ps": 17, "percent_of_heat": 2.0}, {"branch": 3, "at": "q = (1/5, 0, 1/3)", "equivalent_wavevectors": 6, "frequency_cm-1": 40, "speed_km_per_s": 3.4, "lifetime_ps": 6.7, "percent_of_heat": 1.8}, {"branch": 1, "at": "q = (1/5, 1/5, 1/3)", "equivalent_wavevectors": 12, "frequency_cm-1": 32, "speed_km_per_s": 2.2, "lifetime_ps": 9.7, "percent_of_heat": 1.8}, {"branch": 3, "at": "q = (0, 0, 1/3)", "equivalent_wavevectors": 2, "frequency_cm-1": 30, "speed_km_per_s": 3.5, "lifetime_ps": 14, "percent_of_heat": 1.7}], "heat_capacity_weighted_anharmonic_linewidth_percent_of_frequency": 1.9, "cubic_forces_at_classical_thermal_displacements_percent_of_harmonic": 17, "four_phonon_percent_of_heat_carrying_phonons_scattering": 11, "tunnelling_percent_of_conductivity": 11}, "ground_state": {"method": "r²SCAN", "program": "dft", "energy_above_hull_meV_per_atom": 0, "magnetic_order": "antiferromagnetic"}, "notes_on_the_results": {"notes": ["The conductivity would be 12% higher without four-phonon scattering, and unchanged in the relaxation-time approximation.", "Our own correction for the longest sound waves, which phono3py's mesh samples poorly, gives 12% of the conductivity.", "Tunnelling isn't calculated again for the mean values without four-phonon scattering, with one isotope of each element and in grains, but is held at 0.23 W/(m K).", "By the fitted force constants, the lowest optical mode at Γ is 60 cm⁻¹, with 97% of its kinetic energy on Ba; and the lowest mode of the waves that double the cell, at q = (0, 1/2, 1), is 36 cm⁻¹, moving the atoms mostly along c, with 64% of its kinetic energy on Ir, 22% on O (15% on O2) and 13% on Ba. Under 40 cm⁻¹ the fit can be off by tens of cm⁻¹, and can hide a weak instability.", "A separate calculation of its harmonic spectrum, by frozen waves, found no imaginary mode at its own wavevectors.", "The remaining notes are on the crystal's structure and ground state.", "Without a U, the gap in r²SCAN of a compound with moments on an open d shell can be several times too narrow."]}, "run_times": {"this_property": ["Drawing of randomly displaced supercells: 3 s on 4 vCPUs (AMD EPYC).", "r²SCAN single point, 54 runs (spin-polarised): from 27 s (84 atoms, 6 k-points) to 8.8 min (140 atoms, 12 k-points) on 16 vCPUs, summing to 62 min.", "PBEsol+U single point (28 atoms, 3×3×3 k-mesh, spin-polarised): 32 s on 4 vCPUs (AMD EPYC).", "PBEsol+U single point, 2 runs (28 atoms, spin-polarised): 17 s (108 k-points) and 24 s (128 k-points) on 16 vCPUs (AMD EPYC).", "PBEsol+U relaxation (28 atoms, 50 k-points, spin-polarised, 7 steps): 22 s on 16 vCPUs (AMD EPYC).", "PBEsol+U single point with band energies, 2 runs (28 atoms, 108 k-points, spin-polarised): 24 s (bands at 6 k-points) and 39 s (bands at 50 k-points) on 16 vCPUs (AMD EPYC).", "PBEsol+U DFPT permittivity and Born charges with their ground state (28 atoms, 80 k-points, 96-point k-mesh for the field's response in a reduced basis, spin-polarised): 7.1 min on 16 vCPUs (AMD EPYC).", "phono3py and FourPhonon, phonon Boltzmann transport with three-phonon scattering and randomly sampled four-phonon processes, after a fit of force constants to given forces (28 atoms, 225 three-phonon q-points): 5.1 min on 16 vCPUs (AMD EPYC).", "Together these used 20 vCPU-hours."]}}